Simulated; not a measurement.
{"formula": "Fe5Pt", "space_group": "P4/mmm", "property": "magnetocrystalline anisotropy and orbital moments", "method": {"name": "r²SCAN with spin–orbit coupling, in the projected form, by second variation, summed by tetrahedra", "program": "dft", "known_error": "On 20 ferromagnetic metals in our tests, given their measured structures and orders, it had the measured easy direction for 16 and the anisotropy constant within a factor of two for 10, but another order can reverse its sign. r²SCAN has no unique form for spins that can tilt. On 60 random magnets with small cells, in the DFT code but with smearing, older PAW data and coarser k-meshes, the spin–orbit part in its multicollinear form, which we trust less, differed from the projected form's by a median of 21%, and had the other sign for 6. In the projected form, second variation came within 10% of self-consistent runs for 56 of the 58 of those that had both."}, "notes": ["The anisotropy field is 2K/M, the magnetic hardness is √(K/μ₀M²), and the bound on the energy product is for a coercivity as large as that field.", "With so heavy an element, second variation can be a third off a self-consistent result.", "The anisotropy is for 0 K, and includes the dipolar energy. We haven't tested the orbital moments against measurements.", "An element's sites are numbered as they come in the structure.", "The remaining notes are on the crystal's structure and ground state.", "r²SCAN puts the magnetic metals Cr, Fe and Co too low in energy beside many of their compounds, so one that has been made can seem unstable, most of all where that element is among its competing phases.", "r²SCAN can give a metal moments that are too large, or that the real one lacks, and can choose the wrong order."], "values": {"anisotropy_constant_MJ_per_m3": 1.44, "anisotropy_energy_meV_per_magnetic_atom": 0.13, "easy_axis": "c", "direction_is_clear_of_the_k_point_error": true, "anisotropy_field_T": 1.6, "magnetic_hardness_parameter": 0.59, "bound_on_the_energy_product_kJ_per_m3": 1027, "spin_magnetisation_T": 2.27, "orbital_moments_μB": {"spins along c": {"Fe1": 0.052, "Fe2": 0.052, "Fe3": 0.054, "Pt": 0.11}, "spins along a": {"Fe1": 0.06, "Fe2": 0.063, "Fe3": 0.048, "Pt": 0.124}}}, "structure": {"cell": {"a": 2.889, "c": 8.983}, "sites": [["Fe", "1a", 0, 0, 0], ["Fe", "2g", 0, 0, 0.3143], ["Fe", "2h", 0.5, 0.5, 0.1589], ["Pt", "1d", 0.5, 0.5, 0.5]], "relaxed_in": "r²SCAN", "starting_structure": "a calculated one from the Alexandria database"}, "ground_state": {"method": "r²SCAN", "program": "dft", "energy_above_hull_meV_per_atom": 33, "magnetic_order": "ferromagnetic"}, "notes_on_the_results": {"notes": ["Spin–orbit coupling is added to the collinear state by second variation. In r²SCAN the spin moments within atomic spheres are Fe1 2.85, Fe2 3.13, Fe3 2.77, Pt 0.56 μB. The magnetic atoms are taken to be those of Fe1, Fe2 and Fe3.", "The easy axis is c. Spins at right angles to it, along a, cost 0.134 meV per magnetic atom more, so K = 1.44 MJ/m³, to within about 0.07 from the k-points and how they are summed.", "In meV per magnetic atom, the energy along a less that along c is made of +0.164 from spin–orbit coupling in second variation with smearing, −0.013 from removing the smearing and −0.017 from the dipolar fields between the atoms (without a sample's shape). Half the change in each element's spin–orbit energy is Fe −0.119, Pt +0.282. That splits what two elements cause together equally between them, and would add up to the first part if second order were exact.", "Orbital moments are means over a site's atoms, projected on orthogonalised (Löwdin) atomic orbitals, in second variation, and positive where parallel to the atom's spin.", "The dipolar part is summed over the spin density of the run without spin–orbit coupling. It leaves out each atom's field on itself, taking an atom to be all the points that lie nearest to it. With touching spheres as the atoms, it would be −0.016 meV per magnetic atom, in place of −0.017.", "In its projected form, r²SCAN sees the spin density only along the direction that is being tested, so a tilt of the spins away from that direction has no exchange field.", "The finest k-mesh has 13,122 points. The directions' energies are summed on it by tetrahedra, which have no smearing but converge more slowly with the k-mesh. The density, the spin and orbital moments and the elements' shares have a Gaussian smearing of 0.1 eV. The PAW data and the cutoff, of 627 eV, are the defaults of the DFT code.", "The remaining notes are on the crystal's structure and ground state.", "The crystal lies 33 meV per atom above another structure of this formula, one from Alexandria in space group Cmmm."]}, "run_times": {"this_property": ["r²SCAN single point (6 atoms, 486 k-points, spin-polarised): 17 s on 4 vCPUs (Intel Xeon).", "NumPy and SciPy, dipolar sum over the spin density: 3 s on 4 vCPUs (Intel Xeon).", "r²SCAN single point with force-theorem magnetic anisotropy, continued from the converged state, 2 runs (6 atoms, 486 k-points, spin-polarised): 2.1 min (3,888-point k-mesh for the non-self-consistent bands) and 4.2 min (13,122-point k-mesh for the non-self-consistent bands) on 4 vCPUs (Intel Xeon).", "Together these used 26 vCPU-minutes."]}}